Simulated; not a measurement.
{"material": "amorphous SiO₂/largely crystalline HfO₂ with an oxide layer of Nb", "family": "dipole layers between amorphous silica and largely crystalline hafnia", "design": {"dopant": "Nb", "codopant": null, "share": 50}, "added_cations_1e14_per_cm2": {"Nb": 7.26}, "method": "Learned potentials made this structure. NEP89 quenched the two films, and PET-MAD relaxed them, and then, with every mass set to 25 u, melted the middle of the stack at 5000 K, held it at 3200 K for 4.5 ps, cooled it to 1400 K in 9 ps and then to 100 K, and relaxed it. r²SCAN at 500 eV (PAW, Γ point, dipole correction) then relaxed it for up to 12 steps, towards 0.12 eV/Å. Atoms tagged 0 stayed where the potentials put them, and those tagged 2 moved as one body. The undoped stacks' and crystalline oxides' values were calculated beforehand in the DFT code, with the same PAW files. A threshold shift is the vacuum step of a blank, which is the same stack with a layer of HfO₂, less this stack's.", "check_against_measurements": "This method missed its check: for six elements, differences between mean shifts were 0.32 V off, where 0.25 was allowed and predicting no change gives 0.44. That supports a large change's direction, and not its size. The other quantities are unchecked. No measured shift was compared for Nb.", "limits": "There is no silicon channel, gate metal or fixed charge, and the layer was put at the interface by hand. The potentials have no explicit long-range electrostatics. PET-MAD's energies favour large dipoles more than r²SCAN's do, so it probably exaggerates differences between layers. The slab's free faces can set its gap. The melt's height is fixed by an assumed volume for each oxide, which the added thickness mostly repeats.", "note": "This is one small glass. Its step scatters from glass to glass by 0.6 to 1.2 V, depending on the layer, so only the mean of many is a prediction. A state's shares are as the DFT code divides it among the atoms, and another division would give other shares.", "zero_of_the_shifts": "The blank only adds HfO₂ to HfO₂, which should shift nothing, yet its vacuum step lies 0.26 ± 0.05 V from that of the stack with no layer, for an unknown cause. So the zero of these shifts is unsure by about that much, and those from the blank were mostly more negative than the measured ones. This layer's mean shift is negative from the blank and positive from the stack with no layer, so the calculation doesn't show which way it moves a threshold.", "threshold_shift_of_all_cells_V": {"mean": -0.194, "standard_error": 0.054, "cells": 128, "mean_from_the_stack_with_no_layer": 0.071}, "r2SCAN": {"vacuum_step_hafnia_less_silica_eV": -1.462, "slab_gap_eV": 3.572, "highest_filled_state_shares": {"O": 0.96, "Si": 0.0, "Hf": 0.04, "Nb": 0.0}, "lowest_empty_state_shares": {"O": 0.29, "Si": 0.0, "Hf": 0.02, "Nb": 0.69}, "threshold_shift_V": 0.172, "largest_force_left_eV_per_angstrom": 0.06, "dopants": {"Nb": {"effective_coordination_number": 4.27, "oxygen_bond_angstrom": 1.892, "share_of_its_oxygens_on_Si": 0.15, "share_of_its_oxygens_on_Hf": 0.42}}, "Si_O_Si_bridges": 46, "oxygens_on_one_Si": 4, "O_O_bonds": 0}, "structure_from_the_learned_potentials": {"cell_angstrom": [10.5, 10.5, 30.0], "elements": "O Si O Si O O O Si Si Si Si O O O O O O O Si O O O O O O O O Si Si O O O Si Si Si Si O O O O O Si O Si Si O O Si O O O Si Si Si O O Si O O O O O O O O O O Si Si O O Si O O O Hf Hf O O O O Hf Hf O O Hf O O O Hf Hf O Hf O O O O O O Hf Hf Hf O Hf Hf O O O O O O O O O Hf Hf Hf O O O O Hf Hf O O O Hf O O Hf O Hf Hf O Hf O O O O Hf O O O O O O Nb O Nb O O O O Nb O Nb O O O O O O Nb Nb O O O O O Nb Nb O", "tags": "0001110010001000011100110010001011000011000011100001111111001111101111101221112211222212211111211122221112111111111222212222221111212121221222221111111111111111111111111111", "positions_angstrom": [[5.39, 8.342, 5.855], [2.246, 3.444, 5.939], [2.34, 6.485, 7.923], [2.568, 8.84, 11.585], [9.056, 5.147, 10.711], [6.503, 9.316, 12.594], [1.194, 2.421, 5.221], [0.856, 8.887, 6.437], [7.723, 4.423, 10.124], [4.861, 2.137, 6.553], [2.404, 6.354, 6.294], [0.125, 1.775, 7.546], [9.405, 10.0, 10.485], [1.341, 10.381, 6.0], [5.27, 7.155, 8.17], [6.27, 3.005, 6.565], [5.158, 4.375, 8.414], [3.085, 3.861, 9.813], [1.713, 1.332, 11.262], [5.706, 6.849, 12.535], [3.773, 2.955, 5.646], [7.704, 4.504, 8.449], [8.317, 0.853, 12.563], [3.949, 4.879, 12.043], [3.962, 6.274, 5.925], [1.108, 8.76, 8.035], [2.457, 8.035, 10.174], [6.443, 4.4, 7.418], [5.823, 9.786, 6.468], [7.312, 9.922, 5.88], [7.006, 0.469, 10.079], [1.628, 7.661, 5.699], [5.54, 5.289, 12.179], [6.525, 1.798, 10.895], [0.986, 2.712, 8.526], [5.941, 8.342, 9.026], [6.418, 5.698, 6.426], [5.719, 9.681, 8.097], [2.499, 10.432, 11.282], [9.578, 9.263, 12.968], [4.353, 1.982, 8.104], [0.433, 1.247, 6.043], [5.031, 0.62, 5.995], [8.786, 10.09, 6.432], [9.569, 0.055, 11.983], [5.208, 8.415, 10.431], [3.883, 8.678, 12.507], [1.553, 7.498, 8.936], [9.752, 8.802, 6.169], [9.444, 0.815, 5.581], [1.853, 4.984, 5.604], [2.7, 4.091, 11.373], [0.102, 5.154, 10.211], [5.371, 8.322, 12.034], [0.344, 1.03, 12.093], [8.168, 0.674, 17.388], [6.899, 0.29, 13.13], [5.179, 2.513, 10.392], [0.121, 3.906, 9.173], [8.699, 10.322, 8.048], [7.534, 8.421, 9.375], [6.397, 5.099, 10.798], [6.204, 4.509, 13.421], [0.336, 6.612, 9.541], [1.463, 1.719, 9.716], [2.088, 3.343, 7.538], [1.278, 4.906, 11.337], [8.135, 9.946, 9.488], [4.4, 3.188, 9.172], [7.717, 2.877, 10.64], [5.975, 1.392, 12.396], [5.295, 6.881, 6.569], [8.692, 7.514, 21.013], [7.69, 0.592, 24.775], [7.362, 9.342, 22.961], [4.663, 5.81, 20.687], [4.694, 2.322, 20.661], [0.69, 7.629, 21.036], [10.13, 0.597, 24.724], [4.833, 9.349, 22.765], [1.888, 10.044, 14.638], [7.121, 4.21, 19.087], [0.999, 4.092, 23.25], [2.439, 4.091, 24.777], [4.88, 7.597, 24.723], [8.835, 5.843, 24.35], [0.713, 4.132, 21.137], [7.69, 4.092, 24.779], [2.112, 2.342, 22.962], [9.918, 2.434, 20.682], [7.271, 7.62, 19.618], [1.434, 8.226, 12.573], [7.044, 0.37, 19.155], [5.973, 0.536, 21.026], [2.44, 0.592, 24.776], [3.426, 3.961, 20.938], [10.329, 7.439, 15.057], [0.702, 9.467, 19.316], [7.362, 2.344, 22.963], [3.584, 5.842, 24.351], [3.585, 9.341, 24.35], [6.249, 4.094, 23.251], [8.489, 3.31, 17.843], [9.996, 5.889, 20.597], [9.793, 9.387, 20.667], [2.112, 9.342, 22.962], [4.72, 5.528, 15.439], [5.924, 7.569, 21.187], [1.514, 0.399, 17.447], [3.42, 7.471, 20.582], [0.21, 7.643, 17.68], [6.008, 4.107, 21.029], [3.444, 0.66, 20.911], [8.124, 3.289, 14.868], [2.093, 4.044, 19.393], [0.998, 0.593, 23.251], [8.836, 2.343, 24.352], [10.13, 4.098, 24.72], [10.084, 2.35, 22.766], [8.724, 4.119, 20.414], [7.69, 7.592, 24.776], [0.999, 7.593, 23.248], [8.835, 9.342, 24.351], [2.439, 7.591, 24.774], [10.083, 9.352, 22.765], [10.083, 5.851, 22.765], [4.487, 9.295, 20.626], [1.034, 5.784, 19.263], [8.674, 0.9, 20.383], [1.893, 7.786, 19.091], [2.112, 5.841, 22.962], [1.97, 0.6, 19.48], [6.249, 7.593, 23.25], [0.813, 2.401, 19.213], [6.248, 0.592, 23.25], [2.871, 7.172, 17.311], [7.362, 5.842, 22.964], [10.13, 7.598, 24.721], [3.162, 9.455, 19.079], [3.584, 2.342, 24.352], [4.834, 2.348, 22.768], [4.88, 4.097, 24.723], [4.88, 0.594, 24.722], [4.833, 5.851, 22.767], [0.664, 0.649, 21.152], [2.435, 2.598, 12.002], [4.784, 2.176, 17.166], [5.534, 0.596, 17.537], [1.578, 1.024, 15.814], [6.133, 5.978, 19.207], [5.443, 4.112, 17.453], [10.272, 5.172, 16.33], [7.012, 0.142, 14.731], [0.491, 8.806, 14.114], [3.253, 1.818, 15.998], [9.294, 3.56, 16.199], [7.646, 5.375, 16.232], [8.68, 6.214, 18.711], [5.917, 9.14, 19.2], [8.402, 9.246, 19.182], [5.706, 2.592, 15.538], [6.206, 2.364, 19.174], [6.302, 4.392, 15.333], [3.669, 5.53, 17.063], [10.019, 10.227, 15.404], [8.08, 8.244, 16.489], [3.676, 5.374, 18.992], [2.393, 4.258, 17.157], [3.479, 2.28, 18.854], [8.287, 10.045, 16.006], [9.399, 6.772, 16.886], [0.238, 2.383, 15.728]]}, "structure_after_r2SCAN": {"cell_angstrom": [10.5, 10.5, 30.0], "elements": "O Si O Si O O O Si Si Si Si O O O O O O O Si O O O O O O O O Si Si O O O Si Si Si Si O O O O O Si O Si Si O O Si O O O Si Si Si O O Si O O O O O O O O O O Si Si O O Si O O O Hf Hf O O O O Hf Hf O O Hf O O O Hf Hf O Hf O O O O O O Hf Hf Hf O Hf Hf O O O O O O O O O Hf Hf Hf O O O O Hf Hf O O O Hf O O Hf O Hf Hf O Hf O O O O Hf O O O O O O Nb O Nb O O O O Nb O Nb O O O O O O Nb Nb O O O O O Nb Nb O", "tags": "0001110010001000011100110010001011000011000011100001111111001111101111101221112211222212211111211122221112111111111222212222221111212121221222221111111111111111111111111111", "positions_angstrom": [[5.39, 8.342, 5.855], [2.246, 3.444, 5.939], [2.34, 6.485, 7.923], [2.582, 8.825, 11.587], [9.067, 5.132, 10.718], [6.531, 9.286, 12.585], [1.194, 2.421, 5.221], [0.856, 8.887, 6.437], [7.735, 4.403, 10.13], [4.861, 2.137, 6.553], [2.404, 6.354, 6.294], [0.125, 1.775, 7.546], [9.416, 9.95, 10.5], [1.341, 10.381, 6.0], [5.27, 7.155, 8.17], [6.27, 3.005, 6.565], [5.158, 4.375, 8.414], [3.114, 3.847, 9.828], [1.723, 1.314, 11.255], [5.714, 6.819, 12.562], [3.773, 2.955, 5.646], [7.704, 4.504, 8.449], [8.35, 0.817, 12.579], [3.971, 4.839, 12.079], [3.962, 6.274, 5.925], [1.108, 8.76, 8.035], [2.466, 8.03, 10.169], [6.443, 4.4, 7.418], [5.823, 9.786, 6.468], [7.312, 9.922, 5.88], [7.027, 0.44, 10.091], [1.628, 7.661, 5.699], [5.563, 5.252, 12.224], [6.556, 1.771, 10.905], [0.986, 2.712, 8.526], [5.941, 8.342, 9.026], [6.418, 5.698, 6.426], [5.719, 9.681, 8.097], [2.517, 10.417, 11.28], [9.621, 9.232, 12.997], [4.353, 1.982, 8.104], [0.433, 1.247, 6.043], [5.031, 0.62, 5.995], [8.786, 10.09, 6.432], [9.594, 0.008, 11.998], [5.23, 8.378, 10.44], [3.903, 8.664, 12.501], [1.553, 7.498, 8.936], [9.752, 8.802, 6.169], [9.444, 0.815, 5.581], [1.853, 4.984, 5.604], [2.719, 4.072, 11.385], [0.113, 5.148, 10.217], [5.391, 8.292, 12.042], [0.36, 0.998, 12.086], [8.197, 0.529, 17.452], [6.934, 0.251, 13.148], [5.215, 2.486, 10.387], [0.121, 3.906, 9.173], [8.699, 10.322, 8.048], [7.538, 8.407, 9.356], [6.415, 5.057, 10.838], [6.232, 4.472, 13.472], [0.343, 6.607, 9.547], [1.47, 1.717, 9.714], [2.088, 3.343, 7.538], [1.296, 4.891, 11.337], [8.153, 9.922, 9.491], [4.424, 3.176, 9.181], [7.747, 2.851, 10.633], [6.02, 1.367, 12.412], [5.295, 6.881, 6.569], [8.718, 7.374, 21.103], [7.694, 0.47, 24.875], [7.366, 9.22, 23.062], [4.705, 5.682, 20.779], [4.715, 2.203, 20.755], [0.712, 7.517, 21.129], [10.134, 0.475, 24.824], [4.837, 9.226, 22.866], [1.917, 9.917, 14.719], [7.16, 4.08, 19.17], [1.003, 3.97, 23.351], [2.443, 3.969, 24.877], [4.884, 7.475, 24.824], [8.839, 5.72, 24.451], [0.73, 4.015, 21.237], [7.694, 3.97, 24.88], [2.116, 2.22, 23.063], [9.951, 2.316, 20.782], [7.315, 7.502, 19.706], [1.458, 8.192, 12.578], [7.079, 0.251, 19.239], [5.995, 0.414, 21.111], [2.444, 0.469, 24.877], [3.441, 3.827, 21.057], [10.324, 7.349, 15.079], [0.73, 9.344, 19.407], [7.366, 2.221, 23.064], [3.588, 5.719, 24.452], [3.589, 9.218, 24.451], [6.253, 3.972, 23.352], [8.522, 3.193, 17.913], [10.03, 5.763, 20.686], [9.834, 9.265, 20.768], [2.116, 9.22, 23.062], [4.728, 5.384, 15.51], [5.954, 7.453, 21.276], [1.52, 0.271, 17.536], [3.46, 7.333, 20.645], [0.281, 7.513, 17.727], [6.033, 3.976, 21.124], [3.465, 0.544, 21.009], [8.134, 3.12, 14.946], [2.136, 3.922, 19.488], [1.002, 0.47, 23.352], [8.84, 2.221, 24.452], [10.134, 3.975, 24.821], [10.088, 2.227, 22.867], [8.758, 4.003, 20.488], [7.694, 7.47, 24.876], [1.004, 7.47, 23.349], [8.839, 9.22, 24.451], [2.443, 7.469, 24.875], [10.088, 9.229, 22.865], [10.087, 5.729, 22.866], [4.522, 9.174, 20.714], [1.091, 5.669, 19.377], [8.691, 0.814, 20.457], [1.932, 7.67, 19.179], [2.116, 5.719, 23.062], [1.996, 0.475, 19.576], [6.253, 7.47, 23.351], [0.859, 2.279, 19.326], [6.253, 0.47, 23.35], [2.968, 7.038, 17.465], [7.366, 5.719, 23.065], [10.135, 7.475, 24.822], [3.197, 9.34, 19.178], [3.589, 2.219, 24.453], [4.838, 2.226, 22.868], [4.884, 3.974, 24.824], [4.884, 0.472, 24.823], [4.837, 5.729, 22.867], [0.677, 0.521, 21.248], [2.443, 2.577, 12.002], [4.824, 2.057, 17.253], [5.57, 0.474, 17.604], [1.6, 0.896, 15.906], [6.191, 5.848, 19.306], [5.502, 3.997, 17.505], [10.297, 5.061, 16.37], [7.056, 0.053, 14.747], [0.514, 8.719, 14.146], [3.275, 1.685, 16.117], [9.315, 3.445, 16.259], [7.683, 5.243, 16.269], [8.738, 6.112, 18.771], [5.952, 9.022, 19.288], [8.436, 9.143, 19.306], [5.719, 2.469, 15.598], [6.227, 2.248, 19.249], [6.325, 4.267, 15.386], [3.726, 5.386, 17.156], [10.04, 10.123, 15.454], [8.114, 8.145, 16.589], [3.77, 5.174, 19.086], [2.422, 4.142, 17.254], [3.526, 2.159, 18.944], [8.309, 9.934, 16.047], [9.447, 6.667, 16.943], [0.266, 2.261, 15.842]]}, "run_times": ["melt and quench of 2 cells with the learned potential PET-MAD, 64 runs (172 atoms): 2,460 to 5,323 s each on 4 vCPUs (AMD EPYC, Intel Xeon).", "r²SCAN relaxation, 128 runs (172 atoms): 103 to 619 s each on 16 vCPUs (AMD EPYC, Intel Xeon).", "HSE06 single point, 4 runs (172 atoms): 422 to 573 s each on 16 vCPUs (AMD EPYC)."]}